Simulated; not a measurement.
{"formula": "SrRuSn4", "space_group": "I4/mcm", "property": "relaxed structure and formation energy", "method": {"name": "r²SCAN", "program": "dft", "known_error": "On alloys and other crystals with few anions or none in our tests, it missed measured formation enthalpies by 0.05 eV per atom and volumes by 1.5% on average. Its competing phases and elements may have used any of our builds. Put on one zero, their energies agreed within 0.13 meV per atom in nine of ten, but about one magnetic run in fifty ended in another state."}, "notes": ["A learned potential took the relaxation's first steps, and DFT finished it. No distortion of lower symmetry was looked for, except any that an order of spins or orbitals brings, so the crystal may be unstable against one.", "The values with spin–orbit coupling rest on a further run, with no atom moved. All the others leave it out.", "The hull is built from a list of measured and predicted phases of these elements, in the same method. Most of those were relaxed by a learned potential and then loosely by DFT, which in a few left the potential's cell as it was.", "In our tests the cohesive energies of 22 transition metals missed by 0.4 eV per atom on average, and a compound carries its elements' errors in proportion.", "The states at the Fermi level are averaged over about 0.1 eV.", "The formation energy is relative to fcc Sr (ferromagnetic in r²SCAN, unlike the real metal; the moments lower that metal by about 8 meV per Sr atom), hcp Ru and grey Sn.", "Our list of phases has no other structure of this formula, so none was compared.", "r²SCAN puts grey tin, the reference for Sn, about 0.1 eV per atom too far below white tin, the metal (against the real difference in Mehl et al., arXiv:2010.07168). So a metal's formation energy can be about 0.1 eV too high for each Sn atom, as our fit to measured intermetallics also finds, with a wide scatter. That changes its energy above the hull only where elemental Sn is a competing phase."], "structure": {"cell": {"a": 6.771, "c": 14.008}, "sites": [["Sr", "4c", 0, 0, 0], ["Ru", "4a", 0, 0, 0.25], ["Sn", "16l", 0.1584, 0.6584, 0.1652]], "relaxed_in": "r²SCAN", "before_relaxation": {"source": "a guess, made by putting other elements into another crystal's structure, and relaxing or resizing it with learned potentials", "space_group": "I4/mcm", "cell": {"a": 6.75, "c": 14.17}, "sites": [["Sr", "4c", 0, 0, 0], ["Ru", "4a", 0, 0, 0.25], ["Sn", "16l", 0.1598, 0.6598, 0.1658]]}}, "values": {"formation_energy_eV_per_atom": -0.302, "energy_above_hull_meV_per_atom": 81, "cohesive_energy_eV_per_atom": 3.82, "band_gap_eV": 0.0, "states_at_fermi_level_per_eV_per_atom": 0.34, "unenhanced_sommerfeld_coefficient_mJ_per_K2_per_mol_of_atoms": 0.8, "density_g_per_cm3": 6.86, "volume_Å3_per_atom": 26.76, "magnetic_order": "none", "formation_energy_with_spin_orbit_eV_per_atom": -0.301, "band_gap_with_spin_orbit_eV": 0.0, "states_at_fermi_level_with_spin_orbit_per_eV_per_atom": 0.33, "dimensions_of_bonding": 3, "is_polar": false, "nearest_neighbours_Å": {"Ru–Sn": 2.81, "Sr–Sn": 3.44}, "neighbours": {"Sr": "8 Sn at 3.44 Å and 2 Ru at 3.50 Å", "Ru": "8 Sn at 2.81 Å and 2 Sr at 3.50 Å", "Sn": "2 Ru at 2.81 Å, 8 Sn (4 at 2.95 to 3.20 and 4 at 3.61 Å) and 2 Sr at 3.44 Å"}, "lowest_mixture_of_other_formulas": [{"formula": "SrSn2", "space_group": "P6_3mc", "share_of_atoms": 0.469, "formation_energy_eV_per_atom": -0.604, "structure_is_by_analogy": true}, {"formula": "Ru3Sn7", "space_group": "Im-3m", "share_of_atoms": 0.417, "formation_energy_eV_per_atom": -0.166, "structure_is_from": "the Materials Project"}, {"formula": "SrRu4Sn6", "space_group": "I-42m", "share_of_atoms": 0.115, "formation_energy_eV_per_atom": -0.266, "structure_is_from": "OQMD"}], "energy_above_that_mixture_meV_per_atom": 81}, "notes_on_the_results": {"notes": ["The relaxed crystal is itself among the listed phases, one built by analogy with a form of MgRuSn₄.", "No lower state came from starting with parallel or opposed spins."]}, "run_times": {"relaxation_and_ground_state": ["The learned potential PET-MAD, first guess at the structure, which DFT may not use (12 atoms): 11 s on 4 vCPUs (AMD EPYC).", "r²SCAN single point, 7 runs (12 atoms): from 7 s (147 k-points, light settings) to 18 s (147 k-points, spin-polarised, light settings) on 4 vCPUs (AMD EPYC), summing to 82 s.", "r²SCAN single point, 4 runs (24 atoms, 64 k-points, spin-polarised, light settings): 20 to 38 s each on 16 vCPUs (Intel Xeon), summing to 1.8 min.", "r²SCAN relaxation (12 atoms, 147 k-points, 5 steps): 15 s on 16 vCPUs (Intel Xeon).", "r²SCAN single point with band energies (12 atoms, 147 k-points, bands at 90 k-points): 22 s on 16 vCPUs (Intel Xeon).", "r²SCAN single point with density of states (12 atoms, 75 k-points, 600-point k-mesh for the density of states): 17 s on 16 vCPUs (Intel Xeon).", "r²SCAN+SOC single point with density of states (12 atoms, 75 k-points, 600-point k-mesh for the density of states): 48 s on 16 vCPUs (Intel Xeon).", "Together these used 62 vCPU-minutes."]}}